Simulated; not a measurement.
{"formula": "YCuSnTeSe2", "space_group": "Cmcm", "property": "orbital make-up of the electronic states", "method": {"name": "r²SCAN+rVV10, with Löwdin's projections of the states", "program": "our DFT code", "known_error": "In our tests on 61 crystals, our DFT code and VASP agreed within 0.05 eV on a centre and 1 point on a share nine times in ten, but another choice of orbitals often changes a share by 10 to 60% of itself, and typically moves a centre by 0.1 eV, or by 0.3 for an early metal's d and 0.7 for a metal's p."}, "notes": ["Our DFT code projects the states on free atoms' orbitals, made orthogonal by Löwdin's method, and our own script averages over energy, so counts and shares are approximate.", "A shell's centre is the mean energy of the middle 80% of its filled states, over all its element's atoms, and its marks are the means around their 10% and 90% points. Its count includes its share of the bonds, so a formally empty shell has one too.", "Energies are from the valence-band top, and states are counted down to −12 eV, or −17 for Y 4d, Sn 5s, Sn 5p, Te 5s, Te 5p and Se 4p. A shell may have gaps between its marks, so its centre is a mean and needn't be a level. Weight in a distant band can pull a mark far out, and the centre too.", "The shares of the highest filled and the lowest empty state are means over any states that are degenerate with them. Those within 0.3 eV can differ, since a flatter band nearby can outweigh that state.", "The rest of the states lies in shells that aren't named, such as most elements' outer s, or in no orbital, as between the atoms. Most metals' empty p shells aren't projected on, so their neighbours' counts and shares take in part of that weight.", "The d shell of Y is wide enough to take in part of the neighbours' states, so its weight in the filled states can be too high.", "These states are calculated without spin–orbit coupling, which would split Se 4p, Sn 5p and Te 5p.", "The remaining notes are on the crystal's structure and ground state.", "r²SCAN+rVV10 puts Cu's and Ag's filled d levels too high, so such a compound's gap is typically 0.6 to 1.1 eV too narrow, and can close."], "structure": {"cell": {"a": 4.068, "b": 13.52, "c": 11.079}, "sites": [["Y", "4a", 0, 0, 0], ["Cu", "4c", 0, 0.4684, 0.25], ["Sn", "4c", 0, 0.7841, 0.25], ["Te", "4c", 0, 0.0943, 0.25], ["Se", "8f", 0, 0.3626, 0.0706]], "relaxed_in": "r²SCAN+rVV10", "starting_structure": "a calculated one from the Open Quantum Materials Database"}, "values": {"filled_shells": {"Y 4d": {"electrons_per_atom": 1.9, "centre_eV": null, "lower_mark_eV": null, "upper_mark_eV": -1.2}, "Cu 3d": {"electrons_per_atom": 9.7, "centre_eV": -2.51, "lower_mark_eV": -3.7, "upper_mark_eV": -1.2}, "Sn 5s": {"electrons_per_atom": 1.9, "centre_eV": -6.2, "lower_mark_eV": -8.5, "upper_mark_eV": -1.4}, "Sn 5p": {"electrons_per_atom": 1.7, "centre_eV": null, "lower_mark_eV": null, "upper_mark_eV": -1.8}, "Te 5s": {"electrons_per_atom": 1.7, "centre_eV": -11.33, "lower_mark_eV": -11.6, "upper_mark_eV": -8.2}, "Te 5p": {"electrons_per_atom": 4.6, "centre_eV": -2.76, "lower_mark_eV": -5.0, "upper_mark_eV": -0.7}, "Se 4p": {"electrons_per_atom": 4.7, "centre_eV": -3.09, "lower_mark_eV": -5.2, "upper_mark_eV": -1.1}}, "shares_within_0.3_eV_of_the_valence_band_top_percent": {"Te 5p": 41, "Se 4p": 23, "Cu 3d": 20, "Sn 5s": 7, "Y 4d": 3, "Sn 5p": 3, "the rest": 3}, "shares_within_0.3_eV_of_the_conduction_band_bottom_percent": {"Sn 5p": 47, "Y 4d": 23, "Se 4p": 10, "Cu 3d": 4, "Te 5p": 4, "Sn 5s": 1, "Te 5s": 1, "the rest": 10}, "shares_of_the_highest_filled_state_percent": {"Te 5p": 60, "Cu 3d": 19, "Se 4p": 18, "Sn 5p": 1, "the rest": 2}, "shares_of_the_lowest_empty_state_percent": {"Sn 5p": 48, "Y 4d": 27, "Se 4p": 7, "Cu 3d": 3, "Te 5p": 2, "Te 5s": 1, "the rest": 11}}, "ground_state": {"method": "r²SCAN+rVV10", "program": "our DFT code", "energy_above_hull_meV_per_atom": 88, "magnetic_order": "none"}, "notes_on_the_results": {"notes": ["Part of Y 4d lies far down, among the s bands, which pull its lower mark down to −11.1 eV, and can pull its centre too, which comes out at −3.56 eV, so neither is given as a value.", "Part of Sn 5p lies far down, among the s bands, which pull its lower mark down to −11.7 eV, and can pull its centre too, which comes out at −4.46 eV, so neither is given as a value."]}, "run_times": {"this_property": ["Our DFT code, r²SCAN+rVV10 single point with density of states (12 atoms, 192 k-points, 980-point k-mesh for the density of states): 38 s on 16 vCPUs (AMD EPYC)."]}}